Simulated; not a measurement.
{"formula": "GdScO3", "space_group": "R-3", "property": "Mössbauer parameters", "of": {"nucleus": "155Gd"}, "method": {"name": "r²SCAN", "program": "dft", "known_error": "In our tests its isomer shifts missed 17 measured ones by 0.02 mm/s on average, of a range of 0.7."}, "notes": ["The parameters are for atoms at rest. Velocities are for the γ ray of 86.5 keV. The coupling is eQVzz, for the ground level's tabulated quadrupole moment Q of +1270 mb (Stone, IAEA, INDC(NDS)-0833, 2021).", "The isomer shift is against a source in SmPd₃, from the density at the nucleus by a straight line that is fitted to the measured shifts of 17 sites. Thirteen of those sites are in closely related silicides, and none is in an oxide. In our tests on three metals, Vzz was 0.4 to 1.6 times the measured one.", "Spin–orbit coupling is left out, which can move the gradients at and beside Gd. In our tests it moved some heavy elements' by next to nothing, and Bi's in Bi₂Se₃ by over half.", "The gradients are those of the magnetic state, whose order, uneven filling of the orbitals or slight distortion can give a site a gradient or an asymmetry that the structure's symmetry forbids.", "The remaining notes are on the crystal's structure and ground state.", "The gap in r²SCAN is typically 20 to 30% too narrow, by our tests.", "r²SCAN can choose the wrong magnetic order, or give one to a crystal that really has none."], "values": {"sites": {"Gd": {"isomer_shift_mm_per_s": 0.46, "quadrupole_coupling_mm_per_s": 5.18, "Vzz_1e21_V_per_m2": 11.8, "asymmetry": 0, "Vzz_axis": "along c"}}}, "structure": {"cell": {"a": 5.583, "c": 14.856}, "sites": [["Gd", "6c", 0, 0, 0.1352], ["Sc", "6c", 0, 0, 0.3509], ["O", "18f", 0.0266, 0.3072, 0.2539]], "relaxed_in": "r²SCAN", "starting_structure": "a calculated one from the Open Quantum Materials Database"}, "ground_state": {"method": "r²SCAN", "program": "dft", "energy_above_hull_meV_per_atom": 73, "magnetic_order": "antiferromagnetic"}, "notes_on_the_results": {"notes": ["No hyperfine field is given, since in our tests at Eu and Gd its contact part was 3 to 8 times the whole measured field.", "The remaining notes are on the crystal's structure and ground state.", "The crystal lies 73 meV per atom above another structure of this formula, a measured one (COD 1539552) in space group Pnma."]}, "run_times": {"this_property": ["r²SCAN single point with electric field gradients (10 atoms, 7×7×7 k-mesh, spin-polarised): 21 s on 16 vCPUs (AMD EPYC)."]}}